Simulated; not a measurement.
{"formula": "Sr3Ag7Zn2", "space_group": "R-3m", "property": "relaxed structure and formation energy", "method": {"name": "r²SCAN", "program": "dft", "known_error": "On alloys and other crystals with few anions or none in our tests, it missed measured formation enthalpies by 0.05 eV per atom and volumes by 1.5% on average. Its competing phases and elements may have used any of our builds. Put on one zero, their energies agreed within 0.13 meV per atom in nine of ten, but about one magnetic run in fifty ended in another state."}, "notes": ["A learned potential took the relaxation's first steps, and DFT finished it. No distortion of lower symmetry was looked for, except any that an order of spins or orbitals brings, so the crystal may be unstable against one.", "The hull is built from a list of measured and predicted phases of these elements, in the same method. Most of those were relaxed by a learned potential and then loosely by DFT, which in a few left the potential's cell as it was.", "In our tests the cohesive energies of 22 transition metals missed by 0.4 eV per atom on average, and a compound carries its elements' errors in proportion.", "The states at the Fermi level are averaged over about 0.1 eV.", "A label such as Sr1 counts that element's sites, in the structure's order.", "The formation energy is relative to fcc Sr (ferromagnetic in r²SCAN, unlike the real metal; the moments lower that metal by about 8 meV per Sr atom), fcc Ag and hcp Zn.", "Our list of phases has no other structure of this formula, so none was compared."], "structure": {"cell": {"a": 5.824, "c": 27.106}, "sites": [["Sr", "3a", 0, 0, 0], ["Sr", "6c", 0, 0, 0.1423], ["Ag", "3b", 0, 0, 0.5], ["Ag", "18h", 0.166, 0.834, 0.4116], ["Zn", "6c", 0, 0, 0.3318]], "relaxed_in": "r²SCAN", "before_relaxation": {"source": "a calculated one from the Alexandria database", "space_group": "R-3m", "cell": {"a": 5.887, "c": 27.421}, "sites": [["Sr", "3a", 0, 0, 0], ["Sr", "6c", 0, 0, 0.1421], ["Ag", "3b", 0, 0, 0.5], ["Ag", "18h", 0.1665, 0.8335, 0.4119], ["Zn", "6c", 0, 0, 0.3323]]}}, "values": {"formation_energy_eV_per_atom": -0.211, "energy_above_hull_meV_per_atom": 44, "cohesive_energy_eV_per_atom": 2.58, "band_gap_eV": 0.0, "states_at_fermi_level_per_eV_per_atom": 0.54, "unenhanced_sommerfeld_coefficient_mJ_per_K2_per_mol_of_atoms": 1.27, "density_g_per_cm3": 7.19, "volume_Å3_per_atom": 22.11, "magnetic_order": "none", "dimensions_of_bonding": 3, "is_polar": false, "nearest_neighbours_Å": {"Ag–Zn": 2.68, "Ag–Ag": 2.9, "Sr–Zn": 3.36, "Sr–Ag": 3.39}, "neighbours": {"Sr1": "6 Zn at 3.36 Å, 12 Ag at 3.60 Å and 2 Sr at 3.86 Å", "Sr2": "12 Ag (6 at 3.39, 3 at 3.43 and 3 at 3.49 Å) and 4 Sr (3 at 3.61 and 1 at 3.86 Å)", "Ag1": "6 Ag at 2.92 Å and 6 Sr at 3.43 Å [icosahedron]", "Ag2": "2 Zn at 2.68 and 2.73 Å, 5 Ag (2 at 2.90 and 3 at 2.92 Å) and 5 Sr (2 at 3.39, 1 at 3.49 and 2 at 3.60 Å) [icosahedron]", "Zn": "6 Ag (3 at 2.68 and 3 at 2.73 Å), 3 Sr at 3.36 Å and 3 Zn at 3.36 Å"}, "lowest_mixture_of_other_formulas": [{"formula": "Sr2Ag6Zn3", "space_group": "R-3c", "share_of_atoms": 0.487, "formation_energy_eV_per_atom": -0.226, "structure_is_by_analogy": true}, {"formula": "SrAg2", "space_group": "Imma", "share_of_atoms": 0.476, "formation_energy_eV_per_atom": -0.287, "structure_is_from": "the Materials Project"}, {"formula": "Sr4Zn51", "space_group": "R-3", "share_of_atoms": 0.036, "formation_energy_eV_per_atom": -0.219, "structure_is_from": "the Materials Project"}], "energy_above_that_mixture_meV_per_atom": 44}, "notes_on_the_results": {"notes": ["No lower state came from starting with parallel or opposed spins."]}, "run_times": {"relaxation_and_ground_state": ["The learned potential PET-MAD, first guess at the structure, which DFT may not use (12 atoms): 22 s on 4 vCPUs (AMD EPYC).", "r²SCAN single point, 9 runs (12 atoms): from 13 s (200 k-points, light settings) to 38 s (196 k-points, spin-polarised, light settings) on 4 vCPUs (Intel Xeon), summing to 3.5 min.", "r²SCAN single point, 3 runs (24 atoms, spin-polarised, light settings): from 19 s (98 k-points) to 32 s (100 k-points) on 16 vCPUs (AMD EPYC), summing to 73 s.", "r²SCAN relaxation, 2 runs (12 atoms, 5 steps): 14 s (392 k-points) and 31 s (196 k-points) on 16 vCPUs.", "r²SCAN single point with band energies (12 atoms, 196 k-points, bands at 98 k-points): 10 s on 16 vCPUs (AMD EPYC).", "Together these used 50 vCPU-minutes."]}}